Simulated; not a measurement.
{"formula": "La4NiTe", "space_group": "P2_1/m", "property": "electric field gradients and quadrupole couplings", "method": {"name": "r²SCAN", "program": "our DFT code", "known_error": "These runs use our DFT code's usual PAW data, as the ground state did."}, "notes": ["The gradients are for atoms at rest. Vzz is the tensor's principal value of largest size. A coupling is the size of eQVzz/h, for the isotope's tabulated quadrupole moment Q (Stone, IAEA, INDC(NDS)-0833, 2021). A site's number counts its element's sites in the structure's order.", "Spin–orbit coupling is left out, which can move the gradients at and beside Te. In our tests it moved some heavy elements' by next to nothing, and Bi's in Bi₂Se₃ by over half.", "The gradients are those of the magnetic state, whose order, uneven filling of the orbitals or slight distortion can give a site a gradient or an asymmetry that the structure's symmetry forbids. Where it makes a site's atoms differ, the largest is given. An NQR line leaves out the hyperfine field of that order, which would split it."], "caution": "Some of these results are doubtful; see the notes after them.", "structure": {"cell": {"a": 6.447, "b": 6.987, "c": 8.895, "beta": 109.29}, "sites": [["La", "2e", 0.0502, 0.25, 0.4259], ["La", "2e", 0.1068, 0.25, 0.8826], ["La", "4f", 0.4743, 0, 0.2919], ["Ni", "2e", 0.7291, 0.25, 0.5601], ["Te", "2e", 0.711, 0.25, 0.0515]], "relaxed_in": "r²SCAN", "starting_structure": "a calculated one from the Alexandria database"}, "values": {"sites": {"La1": {"Vzz_1e21_V_per_m2": 5.32, "asymmetry": 0.22, "Vzz_axis": "at 16° to its shortest bond (to Ni)", "isotope": "139La", "quadrupole_coupling_size_MHz": 26.5, "highest_NQR_line_MHz": 5.65}, "La2": {"Vzz_1e21_V_per_m2": 6.54, "asymmetry": 0.8, "Vzz_axis": "along b", "isotope": "139La", "quadrupole_coupling_size_MHz": 32.6, "highest_NQR_line_MHz": 6.5}, "La3": {"Vzz_1e21_V_per_m2": 13.2, "asymmetry": 0.43, "Vzz_axis": "at 73° to its shortest bond (to Ni)", "isotope": "139La", "quadrupole_coupling_size_MHz": 65.9, "highest_NQR_line_MHz": 13.8}, "Ni": {"Vzz_1e21_V_per_m2": 7.35, "asymmetry": 0.11, "isotope": "61Ni", "quadrupole_coupling_size_MHz": 28.8, "highest_NQR_line_MHz": 14.4}, "Te": {"Vzz_1e21_V_per_m2": -7.58, "asymmetry": 0.22}}}, "ground_state": {"method": "r²SCAN", "program": "our DFT code", "energy_above_hull_meV_per_atom": 78, "magnetic_order": "antiferromagnetic"}, "notes_on_the_results": {"notes": ["The gradient at Ni is less sure than the known error says. In our repeats of gradients over 0.3 × 10²¹ V/m² that passed our other checks, our DFT code's and VASP's sizes differed by over a quarter at 17 of 48 sites of Ni, against 4% of the sites of most other elements.", "At Ni and Te, a coarser mesh of k-points may change the gradient by up to a quarter, or by 0.04 × 10²¹ V/m² where it is small.", "The remaining notes are on the crystal's structure and ground state.", "DFT often gives a metal weak moments that the real one lacks, so this one's may not be real.", "Spin–orbit coupling takes the ground state's largest spin moment from 0.18 to 0.12 μB."]}, "run_times": {"this_property": ["Our DFT code, r²SCAN single point with electric field gradients (12 atoms, 528 k-points, spin-polarised): 9.2 min on 16 vCPUs (Intel Xeon).", "Our DFT code, r²SCAN single point with electric field gradients on a coarser k-mesh as a check (12 atoms, 240 k-points, spin-polarised): 4.6 min on 16 vCPUs (Intel Xeon).", "Together these used 3.7 vCPU-hours."]}}